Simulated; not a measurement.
{"material": "amorphous Al₃₇Si₃₇Hf₂₆ oxide", "family": "amorphous high-κ oxides", "design": {"base": "Hf", "second": "Si", "second_percent": 37, "third": "Al", "third_percent": 37, "fourth": null, "fourth_percent": 0, "nitrogen": 0}, "nominal_atomic_percent": {"Al": 13.14, "Hf": 9.24, "O": 64.48, "Si": 13.14}, "method": "One cell of this glass, which learned potentials quenched from the melt and DFT then relaxed. One cell's values scatter about the glass's. Springs kept the hot anions from pairing. So fast a quench leaves more disorder than a real glass has, and the composition may really crystallise or unmix. VASP then calculated the cells in r²SCAN+rVV10 at one k-point, without spin. A cell counts as relaxed if no force is over 0.15 eV/Å. A learned potential proposes how the ions follow a strain or a field, and directions in which it slides are pinned. That can leave one cell's modulus a fifth too high. The moduli are Voigt's averages, an upper bound. Neighbours are counted within 1.32 times the cation's usual distance to its three nearest anions, and their means are over the cations. The mean bond length averages each kind of bond's median. The formation energy is from the elements' crystals and molecules, whose runs had their own cutoff and k-meshes, with no correction. The electrons' responses are plain r²SCAN's. The spectrum is of independent electrons on a finer mesh, with the empty bands raised by HSE06's shift. Tauc's line is fitted where α is 30,000 to 200,000 per cm, and no gap is given where it ends well below the cells' lowest transitions. The index is at 633 nm, from ε∞ in a finite field, with that spectrum's dispersion.", "check_against_measurements": {"summary": "Against measurements on dense films and bulk glasses of oxides and oxynitrides, this method's mean error, and its root-mean-square error in a change, were: density 1% low and 5% (45 cases); Young's modulus 18% low and 21% (29 cases); index 1% high and 3% (34 cases); dielectric constant κ 3% low and 37% (76 cases); Tauc gap 13% low and 23% (31 cases, and 1 with no value). Over amorphous materials of all sorts, they were 1% high and 2% for 50 bond lengths, and 1% high and 13% for 53 coordination numbers. No formation energy or thermal conductivity was compared.", "properties": {"density": {"bar": "met", "least_change_taken_as_resolved": "12%"}, "Young's modulus": {"bar": "missed, with an error in a change of 21% (23% among films), against a bar of 11% and 64% for predicting no change", "least_change_taken_as_resolved": "26%"}, "refractive index": {"bar": "missed, with an error in a change of 4.1% among films, against a bar of 3.5% and 19% for predicting no change", "least_change_taken_as_resolved": "7%"}, "dielectric constant κ": {"bar": "missed, with an error in a change of 37% (45% among films), against a bar of 15% and 90% for predicting no change", "least_change_taken_as_resolved": "57%"}, "Tauc gap": {"bar": "missed, with an error in a change of 23%, against a bar of 9% and 39% for predicting no change", "least_change_taken_as_resolved": "26%"}, "mean bond length": {"bar": "missed, with an error in a change of 2.7% among films, against a bar of 2% and 22% for predicting no change", "least_change_taken_as_resolved": "4%"}, "mean coordination number": {"bar": "missed, with an error in a change of 13% (15% among films), against a bar of 10% and 69% for predicting no change", "least_change_taken_as_resolved": "17%"}}}, "atoms_in_the_cell": {"Al": 14, "Hf": 9, "O": 65, "Si": 13}, "density_g_per_cm3": 4.496, "youngs_modulus_gpa": 110.352, "mean_coordination": 4.611, "mean_bond_length_angstrom": 1.828, "formation_energy_ev_per_atom": -3.208, "static_dielectric_constant": 8.311, "refractive_index": 1.715, "tauc_gap_ev": 6.024, "bulk_modulus_gpa": 88.453, "shear_modulus_gpa": 42.704, "electronic_dielectric_constant": 2.887, "hse06_gap_between_levels_at_gamma_ev": 5.658, "failures": [], "structure_from_the_learned_potential": {"cubic_cell_side_angstrom": 10.797, "positions_angstrom": {"Al": [[1.043, 9.007, 6.648], [10.241, 5.13, 2.017], [1.822, 3.761, 8.575], [5.959, 9.926, 3.485], [9.916, 7.021, 5.953], [7.894, 0.774, 2.524], [2.528, 6.338, 3.2], [5.395, 1.903, 2.367], [1.713, 3.709, 3.755], [7.288, 8.248, 6.241], [8.948, 6.932, 8.921], [4.89, 4.711, 3.734], [10.116, 9.7, 3.92], [6.712, 3.138, 7.088]], "Hf": [[3.438, 2.714, 6.146], [4.89, 7.557, 1.469], [6.958, 2.42, 10.286], [8.048, 1.103, 5.367], [8.919, 4.066, 4.364], [2.727, 9.055, 9.354], [7.588, 9.437, 0.246], [4.385, 9.871, 6.285], [3.372, 4.31, 0.836]], "O": [[6.595, 5.122, 4.161], [5.863, 7.639, 7.088], [4.413, 0.754, 1.536], [2.143, 2.27, 2.801], [5.158, 3.45, 6.51], [0.361, 0.516, 3.765], [8.921, 2.152, 10.282], [0.7, 9.018, 8.461], [10.725, 4.026, 3.357], [2.137, 4.85, 2.306], [8.521, 10.42, 3.998], [3.942, 0.849, 5.696], [9.877, 1.325, 5.929], [0.973, 8.678, 0.069], [3.077, 0.169, 9.444], [3.908, 7.594, 8.945], [2.145, 7.817, 2.391], [6.15, 8.235, 0.076], [5.204, 5.447, 8.473], [3.48, 3.903, 4.518], [3.601, 6.518, 6.536], [9.204, 8.495, 9.957], [8.673, 5.56, 2.901], [8.01, 7.379, 4.802], [1.774, 5.793, 4.68], [4.164, 6.047, 0.506], [0.26, 1.565, 1.179], [8.54, 2.126, 3.578], [4.807, 3.568, 2.338], [4.27, 6.296, 3.229], [0.919, 7.07, 6.699], [1.823, 4.77, 10.106], [9.716, 5.348, 5.572], [5.335, 10.23, 7.911], [7.252, 3.82, 8.583], [0.144, 3.495, 8.865], [7.516, 6.265, 9.566], [10.518, 8.677, 5.325], [7.825, 3.141, 5.772], [4.407, 9.315, 2.829], [7.324, 10.739, 9.54], [7.748, 9.921, 6.857], [8.766, 7.472, 7.251], [6.92, 10.007, 2.03], [10.143, 4.304, 0.528], [5.926, 9.247, 5.091], [6.882, 1.888, 1.407], [2.95, 2.439, 8.201], [7.036, 1.393, 7.287], [10.377, 6.07, 9.298], [6.121, 4.216, 10.71], [3.222, 2.57, 10.704], [2.109, 4.541, 7.025], [10.494, 9.024, 2.397], [8.934, 0.165, 1.159], [6.632, 7.319, 2.517], [3.655, 9.093, 0.475], [2.802, 9.049, 7.127], [10.464, 0.051, 9.905], [1.4, 2.507, 5.281], [1.223, 10.704, 6.138], [5.302, 1.744, 9.37], [0.052, 6.638, 1.527], [6.177, 0.934, 3.737], [2.048, 10.546, 1.968]], "Si": [[10.638, 9.268, 9.799], [0.57, 1.122, 5.37], [0.081, 4.694, 9.967], [3.599, 10.202, 1.679], [4.669, 6.803, 7.759], [1.217, 1.076, 2.377], [7.417, 6.443, 3.58], [6.495, 5.075, 9.381], [2.08, 5.983, 6.273], [3.703, 1.654, 9.484], [6.862, 10.724, 7.98], [9.866, 1.1, 0.199], [0.725, 8.056, 1.652]]}}, "structure_relaxed_by_dft": {"cubic_cell_side_angstrom": 10.777, "positions_angstrom": {"Al": [[1.035, 8.987, 6.638], [10.244, 5.115, 2.024], [1.818, 3.749, 8.554], [5.963, 9.915, 3.484], [9.876, 7.008, 5.937], [7.892, 0.784, 2.508], [2.531, 6.322, 3.193], [5.385, 1.906, 2.366], [1.721, 3.707, 3.754], [7.279, 8.244, 6.231], [8.919, 6.916, 8.913], [4.894, 4.705, 3.745], [10.088, 9.685, 3.909], [6.696, 3.143, 7.075]], "Hf": [[3.434, 2.704, 6.134], [4.879, 7.555, 1.477], [6.945, 2.393, 10.253], [8.002, 1.1, 5.356], [8.897, 4.055, 4.359], [2.722, 9.025, 9.338], [7.578, 9.42, 0.251], [4.378, 9.82, 6.255], [3.385, 4.302, 0.832]], "O": [[6.609, 5.116, 4.152], [5.847, 7.623, 7.059], [4.407, 0.759, 1.527], [2.158, 2.267, 2.801], [5.15, 3.467, 6.482], [0.356, 0.52, 3.759], [8.909, 2.159, 10.243], [0.692, 8.986, 8.44], [10.717, 4.008, 3.362], [2.14, 4.842, 2.295], [8.496, 10.406, 3.983], [3.955, 0.835, 5.691], [9.844, 1.343, 5.91], [0.978, 8.659, 0.07], [3.045, 0.164, 9.431], [3.908, 7.571, 8.933], [2.156, 7.811, 2.396], [6.148, 8.216, 0.074], [5.182, 5.422, 8.446], [3.472, 3.903, 4.509], [3.588, 6.505, 6.511], [9.185, 8.475, 9.942], [8.684, 5.565, 2.895], [8.029, 7.371, 4.804], [1.761, 5.774, 4.662], [4.155, 6.051, 0.509], [0.267, 1.572, 1.174], [8.524, 2.129, 3.556], [4.809, 3.572, 2.344], [4.275, 6.291, 3.235], [0.907, 7.053, 6.685], [1.826, 4.77, 10.08], [9.69, 5.329, 5.581], [5.311, 10.193, 7.893], [7.233, 3.813, 8.577], [0.146, 3.47, 8.852], [7.486, 6.248, 9.562], [10.497, 8.661, 5.309], [7.793, 3.129, 5.752], [4.395, 9.314, 2.852], [7.306, 10.741, 9.533], [7.741, 9.912, 6.86], [8.738, 7.467, 7.248], [6.901, 10.007, 2.022], [10.135, 4.285, 0.538], [5.956, 9.229, 5.083], [6.866, 1.884, 1.394], [2.948, 2.429, 8.175], [6.995, 1.398, 7.27], [10.345, 6.048, 9.278], [6.061, 4.183, 10.692], [3.212, 2.566, 10.681], [2.1, 4.523, 7.006], [10.472, 9.008, 2.387], [8.926, 0.171, 1.148], [6.635, 7.33, 2.525], [3.658, 9.079, 0.478], [2.792, 9.024, 7.116], [10.463, 0.052, 9.883], [1.41, 2.503, 5.275], [1.208, 10.687, 6.138], [5.285, 1.716, 9.341], [0.066, 6.624, 1.517], [6.17, 0.947, 3.738], [2.04, 10.523, 1.967]], "Si": [[10.619, 9.248, 9.778], [0.559, 1.127, 5.366], [0.081, 4.676, 9.95], [3.593, 10.187, 1.683], [4.656, 6.785, 7.735], [1.217, 1.081, 2.376], [7.432, 6.442, 3.574], [6.46, 5.059, 9.377], [2.064, 5.967, 6.257], [3.685, 1.641, 9.462], [6.833, 10.712, 7.972], [9.857, 1.11, 0.186], [0.735, 8.045, 1.65]]}}, "run_times": ["melt and quench on the learned potential PET-MAD-S 1.6 (with VASP's single points, to correct its pressure), 6 runs (96 to 101 atoms): 3,036 to 5,964 s each on 4 vCPUs (AMD EPYC, Intel Xeon).", "r²SCAN+rVV10 relaxation in VASP, 6 runs (96 to 101 atoms): 187 to 845 s each on 16 vCPUs (AMD EPYC, Intel Xeon).", "r²SCAN response to a field in VASP, 4 runs (96 to 101 atoms): 838 to 1,474 s each on 16 vCPUs (AMD EPYC, Intel Xeon).", "r²SCAN+rVV10 force constants in VASP, 4 runs (96 to 101 atoms): 490 to 913 s each on 16 vCPUs (AMD EPYC, Intel Xeon).", "r²SCAN+rVV10 elastic constants in VASP, 5 runs (96 to 101 atoms): 483 to 1,029 s each on 16 vCPUs (AMD EPYC, Intel Xeon).", "HSE06 levels in VASP, 4 runs (96 to 101 atoms): 103 to 145 s each on 16 vCPUs (AMD EPYC, Intel Xeon).", "r²SCAN optical spectrum in VASP, 4 runs (96 to 101 atoms): 536 to 600 s each on 16 vCPUs (AMD EPYC, Intel Xeon).", "r²SCAN+rVV10 elastic constants in VASP, with no result: 997 s on 16 vCPUs (AMD EPYC).", "r²SCAN response to a field in VASP (again, by damped steps, as the Born charges had missed their sum rule) (99 atoms): 1,184 s on 16 vCPUs (AMD EPYC)."]}